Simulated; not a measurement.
{"formula": "ScTaGe", "space_group": "P4/nmm", "property": "Bader charges", "method": {"name": "r²SCAN, with Bader's analysis of the density", "program": "our DFT code", "known_error": "In our tests on over 100 crystals, our DFT code's and VASP's mean charges of an element differed by 0.01 e in the median, and by about 0.3 e at most, in perchlorates, where our DFT code's match a calculation with all the electrons."}, "notes": ["A Bader charge is not an oxidation state: in a salt it's usually smaller, and in an alloy it also counts how the atoms share the space.", "Our own script averages the atoms' charges, and gives any maximum of the density on a bond between two like atoms of a non-metal or metalloid to those atoms.", "Electrons between the atoms, as in an electride, count as an atom's unless the density has a maximum there.", "The values leave out spin–orbit coupling.", "The remaining notes are on the crystal's structure and ground state.", "r²SCAN can give a metal moments that are too large, or that the real one lacks, and can choose the wrong order."], "structure": {"origin_choice": 2, "cell": {"a": 3.913, "c": 7.422}, "sites": [["Sc", "2c", 0.25, 0.25, 0.3514], ["Ta", "2a", 0.75, 0.25, 0], ["Ge", "2c", 0.25, 0.25, 0.7367]], "relaxed_in": "r²SCAN", "starting_structure": "a calculated one from the Open Quantum Materials Database"}, "values": {"mean_charges_e": {"Sc": 1.51, "Ta": 0.33, "Ge": -1.84}, "mean_basin_volumes_Å3": {"Sc": 12.2, "Ta": 17.8, "Ge": 26.9}}, "ground_state": {"method": "r²SCAN", "program": "our DFT code", "energy_above_hull_meV_per_atom": 0, "magnetic_order": "ferromagnetic"}, "run_times": {"this_property": ["Our DFT code, r²SCAN single point with Bader charges (6 atoms, 784 k-points, spin-polarised): 46 s on 4 vCPUs (AMD EPYC)."]}}